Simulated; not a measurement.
{"formula": "ScB12", "space_group": "Fm-3m", "property": "optical response and colour of a metal", "method": {"name": "r²SCAN", "program": "dft", "known_error": "In our tests on 21 metals, its reflectance near 633 nm missed the measured one by 4 percentage points in the median, but by 19 to 28 in copper, TiN and AuAl₂, and in an earlier test by 38 in VN."}, "notes": ["The spectrum is that of independent particles, without local fields or spin–orbit coupling. The free electrons' damping isn't calculated, but taken as 0.1 eV. The transitions between bands are smeared by 0.1 eV, and their lifetimes, which would smooth peaks and dips, are left out.", "A reflectance is a flat surface's at normal incidence, and the colour is that of its mirror reflection in daylight. They and ε are means over polarisations. The film is free-standing and has that mean ε, and the sunlight is AM1.5G. The sphere is far smaller than the wavelength, and a value for a range is a mean over photon energy.", "The lowest plasmon is taken as the first energy at which ε₁ rises through zero with an ε₂ under 2, or under 5 if that zero is sharp. The strongest peak of energy loss can lie far higher."], "values": {"unscreened_plasma_energy_of_free_electrons_eV": 5.24, "lowest_plasmon_eV": 1.5, "interband_onset_eV": null, "width_of_clear_window_above_plasmon_eV": 0.0, "reflectance_percent": {"450 nm": 38, "550 nm": 34, "633 nm": 31, "650 nm": 29}, "permittivity_at_633_nm": {"ε1": 9.5, "ε2": 5.9}, "interband_ε2": {"0.5 eV": 6.7, "0.75 eV": 7.0, "1 eV": 5.3, "1.25 eV": 2.2, "1.5 eV": 1.1, "2 eV": 6.1, "3 eV": 11, "5 eV": 9.5}, "colour_CIELAB": {"L*": 65, "a*": -2, "b*": -5, "C*": 5}, "sunlight_absorbed_by_an_opaque_piece_percent": 53, "daylight_through_a_10_nm_film_percent": 43, "absorption_of_a_small_sphere_in_water_um2_per_um3": {"400 to 700 nm": 10, "700 to 1350 nm": 16}, "mean_interband_ε2_from_800_to_2500_nm": 4.4}, "structure": {"cell": {"a": 7.4}, "sites": [["Sc", "4a", 0, 0, 0], ["B", "48i", 0.5, 0.1693, 0.1693]], "relaxed_in": "r²SCAN", "starting_structure": "a measured one from the Crystallography Open Database"}, "ground_state": {"method": "r²SCAN", "program": "dft", "energy_above_hull_meV_per_atom": 0, "magnetic_order": "none"}, "notes_on_the_results": {"notes": ["With the transitions between bands, the lowest plasmon lies at 1.50 eV, where the mean ε₁ rises through zero and ε₂, with the free electrons' part, is 1.9.", "Up to 8 eV, the mean ε₂ of the transitions between bands has local peaks of 11 at 2.7 eV, 15 at 4.6 eV and 9.5 at 7.2 eV. It is already over 1 at 0.3 eV, the lowest energy that is looked at, so no onset is given. It is over 1 at the plasmon, so no clear window, in which it would stay under 1, opens there.", "Between 0.5 and 5 eV, a small sphere of it in water absorbs with its most prominent peak at 1.38 eV, where its cross-section for each volume is 57 μm² per μm³ and ε is −3.3 + 2.6i. The sphere's plasmon needs ε₁ near −3.5 and a small ε₂."]}, "run_times": {"this_property": ["r²SCAN single point with independent-particle optics (13 atoms, 9×9×9 k-mesh, 43 empty bands): 99 s on 4 vCPUs (AMD EPYC)."]}}